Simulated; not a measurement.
{"formula": "Nb2W3Mo4", "space_group": "P-3m1", "property": "Bader charges", "method": {"name": "r²SCAN, with Bader's analysis of the density", "program": "our DFT code", "known_error": "In our tests on over 100 crystals, our DFT code's and VASP's mean charges of an element differed by 0.01 e in the median, and by about 0.3 e at most, in perchlorates, where our DFT code's match a calculation with all the electrons."}, "notes": ["Sites are numbered by element in the order of the structure's list, and are given only where an element's atoms differ by 0.05 e or more.", "A Bader charge is not an oxidation state: in a salt it's usually smaller, and in an alloy it also counts how the atoms share the space.", "Our own script averages the atoms' charges, and gives any maximum of the density on a bond between two like atoms of a non-metal or metalloid to those atoms.", "Electrons between the atoms, as in an electride, count as an atom's unless the density has a maximum there.", "The values leave out spin–orbit coupling."], "structure": {"cell": {"a": 4.495, "c": 8.309}, "sites": [["Nb", "2d", "1/3", "2/3", 0.2211], ["W", "1a", 0, 0, 0], ["W", "2d", "1/3", "2/3", 0.559], ["Mo", "2c", 0, 0, 0.3368], ["Mo", "2d", "1/3", "2/3", 0.8881]], "relaxed_in": "r²SCAN", "starting_structure": "a calculated one from the Alexandria database"}, "values": {"mean_charges_e": {"Nb": 0.78, "W": -0.3, "Mo": -0.16}, "charges_of_unlike_sites_e": {"Mo1": -0.1, "Mo2": -0.23}, "mean_basin_volumes_Å3": {"Nb": 13.9, "W": 17.7, "Mo": 16.2}}, "ground_state": {"method": "r²SCAN", "program": "our DFT code", "energy_above_hull_meV_per_atom": 0, "magnetic_order": "none"}, "run_times": {"this_property": ["Our DFT code, r²SCAN single point with Bader charges (9 atoms, 726 k-points): 40 s on 4 vCPUs (AMD EPYC)."]}}